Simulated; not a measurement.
{"film": "amorphous InGaZnO₄ (cooled at 270 K/ps)", "defect": "one added H", "series": "Added H atoms in amorphous InGaZnO₄ (cooled at 270 K/ps), from site to site", "method": "Plane-wave PAW DFT in our DFT code, at the one k-point (¼, ¼, ¼) and at the film's own fixed lattice. r²SCAN found the structures, with the middle of a smooth cutoff at 330 eV in the searches and then at 540 eV. HSE06, DD-PBE0 and HISS are single points at those structures, at 510 eV. DD-PBE0 has 1/ε∞ = 0.279 of exact exchange, by the film's calculated ε∞, and HISS is a double range-separated hybrid. An even number of electrons was relaxed without spin, and then tested for a lower magnetic state in r²SCAN, but in the hybrids only at saddles with a narrow gap. \"HSE06, relaxed\" is no single point, but has each structure converged again in HSE06. At each charge DFT relaxed starting structures about the site, and for a full shell that stayed there a learned potential proposed more. The lowest form at the site was taken, which needn't be the lowest in the cell. Where hops were searched, it then settled, step by step, into any lower minimum that it reaches with its electrons kept, either over less than 0.2 eV or, if that minimum is no hop away, by a way no higher than its lowest hop. Values are for the settled form unless they say otherwise. H was searched throughout one sphere, of radius 3.5 Å about an O, so its forms lie at different places. At +1 it's a hydroxyl. At −1 it was searched as H⁻ on metal, and separately as a hydroxyl beside two electrons that metals trap within 4.2 Å of the H, and a level takes the lower of those in each method unless it says otherwise. That second search mostly began by drawing two metals together as the O between them made way. It had no learned potential, hops or settling, so how fast its form arises is unknown, and charge 0 wasn't started from it. A hop moves an O or H by over 1.5 Å to another site, or changes what an H is bonded to. It keeps any trapped electrons at every minimum and saddle on its way, and in r²SCAN has a barrier back of at least 0.15 eV. Its barrier is r²SCAN's highest saddle over the start, with no zero-point energy or correction for images. Where it has several, those within 0.1 eV of that one were tested too, and some lower ones, as where its prefactor is large. Its rate adds the waiting time over any of them that lengthens the wait by a quarter or more in some method. An untested one may still be the slowest. A rate is along that one way, and counts no time in any minimum but the start. A hop's end may fall further. A single hop may be undone, so these aren't the activation energies of diffusion. Climbing-image nudged elastic bands (NEBs) ran towards the likeliest neighbouring minima. A saddle was sought at each hump, and any that converged was relaxed down both sides, until saddles, or NEBs with no hump, joined the two ends, or a few rounds had run. The lowest hops found are given, with each sort of end in turn. Rates are from harmonic transition-state theory with quantum modes and no thermal expansion, times Skodje and Truhlar's tunnelling factor for a parabolic barrier. A prefactor is one saddle's rate divided by exp(−barrier/kT), so it includes the zero-point energy, which the barrier leaves out. Every method's rate has r²SCAN's prefactor, in which any other mode within 15 cm⁻¹ of zero counts as 15. The modes are the whole cell's, at the lower cutoff. Structures and charges are r²SCAN's. In, Ga and Zn count as bonded to O within 2.65, 2.35 and 2.5 Å, and to H within 2.45, 2.2 and 2.25. A bond to O is broken or made if it passes that by 0.15 Å on both sides. Coordinates are in Å from the O, the vacant site, the H or the middle of two H.", "film's_making": "The film is modelled by 8 cubic, periodic and stoichiometric cells of 168 atoms, with no surface and no hydrogen of their own. A learned potential cooled each from a melt, at 270 K/ps from 1,900 to 700 K, at no pressure. r²SCAN relaxed the cells to zero pressure, though a cube keeps a shear stress of about 1 GPa, and aged them: it put a vacancy (neutral, and +2) or a proton at each O, or a hydride beside each metal atom, relaxed, undid that and relaxed again, and kept any form that was over 0.04 eV lower with no O–O or metal–metal bond. A wider search can still find lower ones. A sputtered or ALD film isn't made so, and its structure may differ.", "known_errors": "At 34 sites r²SCAN's search was repeated with twice the effort and another seed. Of their 50 lowest barriers, 37 stayed within 0.05 eV. The rest moved by a median of 24%, and three several-fold, mostly as the defect began in another form. At the full cutoff and with opposite finite differences, 12 hops' r²SCAN prefactors moved by 0.08 of a decade (root mean square; 20%), but the harmonic approximation itself wasn't tested. Converged again in cells eight times as large, in r²SCAN at the lower cutoff, 61 barriers moved by 0.10 eV (root mean square; 12% of their mean), and most where the defect rearranges the film widely. Nine more had saddles whose filled level lay over r²SCAN's conduction edge or within 0.3 eV of it, and at least four of those ionised. Even with their electrons kept at the defect, the nine fell by 25% on average (17% in HSE06 at those structures), and two by over 75%. At the same structures, 31 r²SCAN barriers differed in VASP by 0.05 eV (root mean square; 6%). Against the RPA at the same structures, 36 barriers of defects with H were on average 12% lower in r²SCAN, and 7 to 8% in HSE06 and DD-PBE0, while HISS's scattered by 12%. For 24 of bare vacancies, the root mean square difference was 5% in HSE06 and DD-PBE0, 10% in r²SCAN and 14% in HISS. ", "lab_check": "We found no measurement of single hops in a film, or of H⁻'s, so only H⁺'s long-range diffusion was tested. For H⁺ in crystalline In₂O₃, HSE06's diffusivity at 450 °C was 6 times the measured one, within our bar of 30 times, but its activation energy was 44% (0.21 eV) too high, which misses our bar of 25%. In amorphous InGaZnO₄, HSE06's diffusivity (a geometric mean of eight cells) was off from four measured ones by a factor of 12 (from the logarithms' root mean square), within the bar of 30, being about 12 times too low at 100 °C and 19 times too high at 400. Its activation energy was 54% (0.44 eV) over the slope through those four, which misses the bar of 25%, and the other methods' were 46 to 68% over. The search was widened after the first comparison, in which HSE06 had a factor of 14 and 61%. The four are from one study, by way of a later paper's figure, of films rich in H whose ratio we took to be 1:1:1, and don't lie on one line: deuterium's slope up to 200 °C is 0.89 eV, and H's from 300 °C is 1.29. In crystalline ZnO, where we set no bar as measured slopes disagree, HSE06's diffusivity at 300 °C was about 85 times two measured ones, which traps may lower. Models of films' anneals and transistors' drift that were built on like calculations have missed their tests against measurements.", "cell": {"atoms": "In24 Ga24 Zn24 O96", "side_Å": 12.9, "film's_density_g/cm³": 5.75}, "site": "cell 7, site 73, an O that was chosen at random, apart from its cell's others", "charges": [{"charge": "+1", "start": {"hydrogen_is": "a hydroxyl", "hydrogen": [{"nearest_O_Å": 0.972, "next_O_Å": 2.5, "between_those_O_Å": 2.92, "nearest_O's_metals": "In at 2.15 Å (5 O), In at 2.19 Å (6 O)", "Bader_charge_e": 0.59}]}, "search": "19 relaxations at neighbouring places, 25 NEBs and 33 saddles", "hops": [{"hop": "the proton moves to another O", "saddles_on_the_way": 1, "H_moves_Å": [1.68], "film's_change": {"furthest_move": "Zn by 0.61 Å", "move_over_0.5_Å": "1 Zn"}, "saddle": {"its_unstable_mode_moves_most": "H", "hydrogen": [{"nearest_O_Å": 1.23, "next_O_Å": 1.26, "between_those_O_Å": 2.4, "nearest_O's_metals": "Ga at 1.86 Å (4 O), Zn at 2.09 Å (4 O), Zn at 2.09 Å (4 O)", "Bader_charge_e": 0.61}], "atoms_within_3.5_Å_of_the_moving_H_xyz": "H 0.00 0.00 0.00; O -0.69 0.56 0.85; O 0.47 -0.03 -1.17; Zn -1.45 0.93 -1.06; Ga 0.42 1.83 1.63; In 2.34 0.94 -0.97; O -1.11 -2.63 0.72; O 1.86 2.23 0.59; Zn -1.84 -0.03 2.49; In 0.79 -1.30 -2.94; O 1.63 -2.00 2.11; Ga -0.11 -2.65 2.20; O 0.89 0.96 3.20; O 3.43 -0.46 0.13; O -2.86 0.01 -1.96", "imaginary_wavenumber_cm⁻¹": 1182}, "end": {"hydrogen_is": "a hydroxyl", "hydrogen": [{"nearest_O_Å": 0.977, "next_O_Å": 2.31, "between_those_O_Å": 2.79, "nearest_O's_metals": "Ga at 1.90 Å (4 O), Zn at 2.13 Å (4 O), Zn at 2.23 Å (4 O)", "Bader_charge_e": 0.61}]}, "end_over_the_start_eV": {"r²SCAN": 0.25, "HSE06": 0.27, "DD-PBE0": 0.28, "HISS": 0.33, "HSE06, relaxed": 0.27}, "barrier_eV": {"r²SCAN": 0.72, "HSE06": 0.76, "DD-PBE0": 0.79, "HISS": 0.91, "HSE06, relaxed": 0.76}, "barrier's_range_across_methods": {"eV": 0.2, "percent_of_their_mean": 25}, "zero-point_change_eV": -0.15, "rates": {"100 °C": {"prefactor_THz": 1300.0, "log10_of_the_rate_per_second": {"r²SCAN": 5.5, "HSE06": 4.9, "DD-PBE0": 4.5, "HISS": 2.8, "HSE06, relaxed": 4.9}, "range_in_decades": 2.6, "H's_rate_over_D's": 6.6}, "250 °C": {"prefactor_THz": 230.0, "log10_of_the_rate_per_second": {"r²SCAN": 7.5, "HSE06": 7.1, "DD-PBE0": 6.8, "HISS": 5.6, "HSE06, relaxed": 7.1}, "range_in_decades": 1.9, "H's_rate_over_D's": 3.5}, "400 °C": {"prefactor_THz": 100.0, "log10_of_the_rate_per_second": {"r²SCAN": 8.7, "HSE06": 8.4, "DD-PBE0": 8.1, "HISS": 7.2, "HSE06, relaxed": 8.3}, "range_in_decades": 1.5, "H's_rate_over_D's": 2.7}}}, {"hop": "the proton moves to another O", "saddles_on_the_way": 1, "H_moves_Å": [1.59], "film's_change": {"furthest_move": "In by 0.38 Å"}, "saddle": {"its_unstable_mode_moves_most": "H", "hydrogen": [{"nearest_O_Å": 1.192, "next_O_Å": 1.32, "between_those_O_Å": 2.43, "nearest_O's_metals": "Ga at 1.90 Å (4 O), Ga at 1.95 Å (5 O), In at 2.31 Å (6 O)", "Bader_charge_e": 0.62}], "atoms_within_3.5_Å_of_the_moving_H_xyz": "H 0.00 0.00 0.00; O -0.13 -1.10 -0.45; O 0.21 1.29 -0.17; In 0.69 0.34 -2.07; O -1.38 -0.92 1.95; Ga -1.54 -2.11 0.43; Ga 1.42 -2.18 -0.60; O 2.37 -0.80 -1.39; Zn -1.69 2.32 0.40; In 1.87 2.51 0.21; O -1.07 1.08 -2.95; O -1.17 2.41 2.22", "imaginary_wavenumber_cm⁻¹": 1097}, "end": {"hydrogen_is": "a hydroxyl", "hydrogen": [{"nearest_O_Å": 0.987, "next_O_Å": 2.07, "between_those_O_Å": 2.78, "nearest_O's_metals": "Ga at 1.94 Å (4 O), Ga at 2.00 Å (5 O), In at 2.37 Å (6 O)", "Bader_charge_e": 0.63}]}, "end_over_the_start_eV": {"r²SCAN": 0.67, "HSE06": 0.69, "DD-PBE0": 0.71, "HISS": 0.75, "HSE06, relaxed": 0.69}, "barrier_eV": {"r²SCAN": 0.9, "HSE06": 0.92, "DD-PBE0": 0.94, "HISS": 1.02, "HSE06, relaxed": 0.92}, "barrier's_range_across_methods": {"eV": 0.13, "percent_of_their_mean": 13}, "zero-point_change_eV": -0.13, "rates": {"100 °C": {"prefactor_THz": 230.0, "log10_of_the_rate_per_second": {"r²SCAN": 2.3, "HSE06": 2.0, "DD-PBE0": 1.6, "HISS": 0.6, "HSE06, relaxed": 1.9}, "range_in_decades": 1.7, "H's_rate_over_D's": 4.7}, "250 °C": {"prefactor_THz": 61.0, "log10_of_the_rate_per_second": {"r²SCAN": 5.2, "HSE06": 5.0, "DD-PBE0": 4.7, "HISS": 3.9, "HSE06, relaxed": 4.9}, "range_in_decades": 1.2, "H's_rate_over_D's": 3.1}, "400 °C": {"prefactor_THz": 31.0, "log10_of_the_rate_per_second": {"r²SCAN": 6.8, "HSE06": 6.6, "DD-PBE0": 6.4, "HISS": 5.8, "HSE06, relaxed": 6.6}, "range_in_decades": 0.9, "H's_rate_over_D's": 2.5}}}, {"hop": "the proton moves to another O", "saddles_on_the_way": 2, "H_moves_Å": [3.23], "film's_change": {"furthest_move": "In by 0.42 Å"}, "saddle": {"its_unstable_mode_moves_most": "H", "hydrogen": [{"nearest_O_Å": 1.225, "next_O_Å": 1.27, "between_those_O_Å": 2.4, "nearest_O's_metals": "In at 2.10 Å (5 O), In at 2.16 Å (6 O), Ga at 2.16 Å (5 O)", "Bader_charge_e": 0.58}], "atoms_within_3.5_Å_of_the_moving_H_xyz": "H 0.00 0.00 0.00; O 1.00 0.66 -0.27; O -0.58 -0.86 0.73; In 1.33 -0.26 1.59; O -1.68 1.48 -0.78; O 0.45 -1.21 -2.09; In -0.41 -2.50 -0.66; In 0.13 2.59 -0.67; Ga 1.63 0.23 -2.29; In -1.46 0.12 -2.43; Zn -2.54 -0.41 1.49; O 0.32 1.51 -2.70; O 0.65 1.06 3.04; O -2.13 -1.83 -1.72", "imaginary_wavenumber_cm⁻¹": 1190}, "end": {"hydrogen_is": "a hydroxyl", "hydrogen": [{"nearest_O_Å": 0.977, "next_O_Å": 2.1, "between_those_O_Å": 2.79, "nearest_O's_metals": "In at 2.13 Å (4 O), In at 2.24 Å (6 O)", "Bader_charge_e": 0.57}]}, "end_over_the_start_eV": {"r²SCAN": 0.66, "HSE06": 0.63, "DD-PBE0": 0.63, "HISS": 0.62, "HSE06, relaxed": 0.63}, "barrier_eV": {"r²SCAN": 0.96, "HSE06": 0.96, "DD-PBE0": 0.98, "HISS": 1.05, "HSE06, relaxed": 0.97}, "barrier's_range_across_methods": {"eV": 0.08, "percent_of_their_mean": 9}, "zero-point_change_eV": -0.1, "rates": {"100 °C": {"prefactor_THz": 110.0, "log10_of_the_rate_per_second": {"r²SCAN": 1.0, "HSE06": 1.0, "DD-PBE0": 0.9, "HISS": -0.1, "HSE06, relaxed": 1.0}, "range_in_decades": 1.1, "H's_rate_over_D's": 5.5}, "250 °C": {"prefactor_THz": 28.0, "log10_of_the_rate_per_second": {"r²SCAN": 4.2, "HSE06": 4.2, "DD-PBE0": 4.0, "HISS": 3.3, "HSE06, relaxed": 4.1}, "range_in_decades": 0.8, "H's_rate_over_D's": 3.2}, "400 °C": {"prefactor_THz": 14.0, "log10_of_the_rate_per_second": {"r²SCAN": 5.9, "HSE06": 5.9, "DD-PBE0": 5.8, "HISS": 5.3, "HSE06, relaxed": 5.9}, "range_in_decades": 0.6, "H's_rate_over_D's": 2.5}}}]}, {"charge": "−1", "start": {"hydrogen_is": "H on metal", "hydrogen": [{"nearest_O_Å": 2.453, "its_metals": "Ga at 1.72 Å (4 O), In at 1.97 Å (4 O)", "Bader_charge_e": -0.49}]}, "search": "22 relaxations at neighbouring places, 15 NEBs and 18 saddles", "ionising": "It can give electrons to the conduction band, as it becomes a hydroxyl. In r²SCAN the lowest such way found has its top 1.43 eV over the start. That is only an upper bound, and has no rate, since the band lies well over its true edge at this k-point.", "hops": [{"hop": "H moves among the metals", "saddles_on_the_way": 1, "H_moves_Å": [3.02], "film's_change": {"furthest_move": "Zn by 0.97 Å", "move_over_0.5_Å": "1 Zn and 1 O", "bonds_broken": "1 Zn–O", "bonds_made": "1 Zn–O"}, "saddle": {"its_unstable_mode_moves_most": "H", "hydrogen": [{"nearest_O_Å": 2.376, "its_metals": "In at 2.13 Å (4 O), In at 2.19 Å (5 O), In at 2.27 Å (5 O)", "Bader_charge_e": -0.5}], "atoms_within_3.5_Å_of_the_moving_H_xyz": "H 0.00 0.00 0.00; In -0.08 2.12 0.21; In 0.85 -0.92 1.79; In -1.41 0.05 -1.78; O 1.15 1.19 1.71; O 0.29 -1.45 -1.93; O -1.96 1.56 -0.43; Ga 1.98 -0.95 -1.46; O 2.32 -1.47 0.29; Ga -0.67 -2.66 -0.93; O -2.24 -1.69 -0.90; O 0.07 -3.15 0.72; O -0.66 -0.66 3.22", "imaginary_wavenumber_cm⁻¹": 280}, "end": {"hydrogen_is": "H on metal", "hydrogen": [{"nearest_O_Å": 2.521, "its_metals": "In at 1.73 Å (4 O)", "Bader_charge_e": -0.36}]}, "end_over_the_start_eV": {"r²SCAN": -0.06, "HSE06": -0.2, "DD-PBE0": -0.24, "HISS": -0.43}, "barrier_eV": {"r²SCAN": 0.53, "HSE06": 0.51, "DD-PBE0": 0.51, "HISS": 0.55, "HSE06, relaxed": 0.51}, "barrier's_range_across_methods": {"eV": 0.04, "percent_of_their_mean": 8}, "zero-point_change_eV": -0.06, "rates": {"100 °C": {"prefactor_THz": 130.0, "log10_of_the_rate_per_second": {"r²SCAN": 7.0, "HSE06": 7.2, "DD-PBE0": 7.2, "HISS": 6.7, "HSE06, relaxed": 7.2}, "range_in_decades": 0.5, "H's_rate_over_D's": 1.7}, "250 °C": {"prefactor_THz": 96.0, "log10_of_the_rate_per_second": {"r²SCAN": 8.9, "HSE06": 9.1, "DD-PBE0": 9.0, "HISS": 8.7, "HSE06, relaxed": 9.0}, "range_in_decades": 0.4, "H's_rate_over_D's": 1.5}, "400 °C": {"prefactor_THz": 84.0, "log10_of_the_rate_per_second": {"r²SCAN": 10.0, "HSE06": 10.1, "DD-PBE0": 10.1, "HISS": 9.8, "HSE06, relaxed": 10.1}, "range_in_decades": 0.3, "H's_rate_over_D's": 1.4}}, "notes": ["At the end, relaxing in HSE06 led to another structure, with a move of 0.5 Å, so that has no value."]}, {"hop": "H moves among the metals", "saddles_on_the_way": 1, "H_moves_Å": [3.19], "film's_change": {"furthest_move": "O by 1.40 Å", "move_over_0.5_Å": "3 O, 2 Zn and 1 Ga", "bonds_broken": "1 Ga–O and 2 Zn–O", "bonds_made": "1 Ga–O and 3 Zn–O"}, "saddle": {"its_unstable_mode_moves_most": "O", "hydrogen": [{"nearest_O_Å": 2.314, "its_metals": "Ga at 1.57 Å (4 O), Ga at 1.99 Å (4 O)", "Bader_charge_e": -0.41}], "moving_O's_metals": "Ga at 1.76 Å (4 O), Zn at 1.87 Å (4 O)", "atoms_within_3.5_Å_of_the_moving_O_xyz": "O 0.00 0.00 0.00; Ga -0.63 -1.13 -1.19; Zn 0.53 1.71 0.54; H -2.49 0.37 0.86; O 0.15 -2.75 -0.55; Ga 2.51 0.51 -1.31; O 2.45 1.50 0.19; O -0.32 2.93 -0.85; O -0.62 -0.74 -2.97; Zn 0.48 -2.88 1.40; O 2.20 -1.89 1.46; O 2.33 -1.25 -1.95; Ga -3.22 -0.65 -0.07; O -2.37 -2.02 -1.14; O -2.90 0.81 -1.46; Ga -2.13 2.43 -0.92; O 1.65 1.29 -2.78", "imaginary_wavenumber_cm⁻¹": 93}, "end": {"hydrogen_is": "H on metal", "hydrogen": [{"nearest_O_Å": 2.317, "its_metals": "Ga at 1.60 Å (3 O), Ga at 1.83 Å (4 O)", "Bader_charge_e": -0.45}]}, "end_over_the_start_eV": {"r²SCAN": -0.04, "HSE06": -0.02, "DD-PBE0": -0.03, "HISS": -0.08, "HSE06, relaxed": -0.04}, "barrier_eV": {"r²SCAN": 0.67, "HSE06": 0.69, "DD-PBE0": 0.69, "HISS": 0.69, "HSE06, relaxed": 0.7}, "barrier's_range_across_methods": {"eV": 0.03, "percent_of_their_mean": 4}, "zero-point_change_eV": 0.03, "rates": {"100 °C": {"prefactor_THz": 0.59, "log10_of_the_rate_per_second": {"r²SCAN": 2.8, "HSE06": 2.4, "DD-PBE0": 2.4, "HISS": 2.5, "HSE06, relaxed": 2.4}, "range_in_decades": 0.4, "H's_rate_over_D's": 0.8}, "250 °C": {"prefactor_THz": 0.77, "log10_of_the_rate_per_second": {"r²SCAN": 5.5, "HSE06": 5.2, "DD-PBE0": 5.2, "HISS": 5.3, "HSE06, relaxed": 5.2}, "range_in_decades": 0.3, "H's_rate_over_D's": 0.9}, "400 °C": {"prefactor_THz": 0.88, "log10_of_the_rate_per_second": {"r²SCAN": 7.0, "HSE06": 6.8, "DD-PBE0": 6.8, "HISS": 6.8, "HSE06, relaxed": 6.7}, "range_in_decades": 0.2, "H's_rate_over_D's": 0.9}}}]}], "note_on_the_runs": "A run of rough relaxations has up to four, with the time of all and the steps of the longest.", "run_times": ["rough r²SCAN relaxations of a search, in our DFT code, 12 runs (169 atoms): 116 to 508 s each on 8 vCPUs (AMD EPYC).", "rough r²SCAN bands, with their saddles and descents, in our DFT code, 40 runs (169 atoms): 103 to 2,581 s each on 8 vCPUs (AMD EPYC, Intel Xeon).", "r²SCAN saddle search and single point, in our DFT code, 6 runs (169 atoms): 253 to 487 s each on 8 vCPUs (AMD EPYC).", "single points in HSE06, DD-PBE0, HISS, with the search for lower states, in our DFT code, 10 runs (169 atoms): 37 to 56 s each on one H200.", "HSE06 saddle search and single point, in our DFT code, 5 runs (169 atoms): 28 to 45 s each on one H200.", "r²SCAN relaxation and single point, in our DFT code, 5 runs (169 atoms): 205 to 317 s each on 8 vCPUs (AMD EPYC).", "HSE06 relaxation and single point, in our DFT code, 5 runs (169 atoms): 22 to 27 s each on one H200.", "the whole cell's rough r²SCAN force constants, by finite differences, in our DFT code, 7 runs (169 atoms): 175 to 206 s each on one H200."]}